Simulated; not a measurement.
{"formula": "MnSc2VO6", "space_group": "P1", "property": "band gap and magnetic moments under pressure", "method": {"name": "r²SCAN+U (U = 1.7 eV on Mn and 1 eV on V), from cells of slightly less and more volume with the shape and atoms relaxed, at 0 K", "program": "dft", "known_error": "In our tests of r²SCAN on nine mostly stiff crystals without moments, the gap's dE/d ln V was on average 1.0 eV from the measured one and its dE/dP 7 meV per GPa, though a soft crystal's error per GPa can be many times that, and those tests say nothing of a magnet's slopes."}, "notes": ["The remaining notes are on the crystal's structure and ground state.", "In our tests on oxides, the gap in r²SCAN with a U missed measured ones by 0.5 eV on average, and was about as often too wide as too narrow.", "r²SCAN+U can choose the wrong magnetic order, or give one to a crystal that really has none."], "structure": {"cell": {"a": 5.204, "b": 5.241, "c": 5.567, "alpha": 61.95, "beta": 62.65, "gamma": 60.47}, "sites": [["Mn", "1a", 0, 0, 0], ["Sc", "1a", 0.2139, 0.2097, 0.3533], ["Sc", "1a", 0.7119, 0.7239, 0.8461], ["V", "1a", 0.5074, 0.5161, 0.4639], ["O", "1a", 0.1297, 0.788, 0.6538], ["O", "1a", 0.3194, 0.6021, 0.1805], ["O", "1a", 0.4046, 0.1402, 0.659], ["O", "1a", 0.5982, 0.9034, 0.1695], ["O", "1a", 0.7659, 0.4277, 0.6476], ["O", "1a", 0.8923, 0.3235, 0.1731]], "relaxed_in": "r²SCAN+U (U = 1.7 eV on Mn and 1 eV on V)", "starting_structure": "a calculated one from the Alexandria database"}, "values": {"gap_slope_with_pressure_meV_per_GPa": -18.4, "gap_slope_with_log_volume_eV": 3.12, "least_direct_gap_slope_with_log_volume_eV": 3.21, "log_moment_slope_with_log_volume": 0.13, "hydrostatic_bulk_modulus_GPa": 169}, "ground_state": {"method": "r²SCAN+U", "program": "dft", "energy_above_hull_meV_per_atom": 46, "band_gap_eV": 1.21, "magnetic_order": "antiferromagnetic"}, "notes_on_the_results": {"notes": ["With 2% less and more volume (steps of 0.02 in ln V), and the shape and atoms relaxed, in the same magnetic order, the pressure changes by +3.54 and −3.23 GPa, which is a bulk modulus of 169 GPa. Each 1% of volume changes a by 0.24%, b by 0.26% and c by 0.44%, and the angles too.", "The r²SCAN+U gap changes by −64 meV when squeezed and by +61 meV when stretched, so dE/d ln V is 3.12 eV and dE/dP is −18.4 meV per GPa.", "The least direct gap changes by −68 meV when squeezed and by +60 meV when stretched, so its dE/d ln V is 3.21 eV and its dE/dP is −19.0 meV per GPa.", "The integral of the spin density's size, which is 0.60 μB per atom, changes by −0.26% when squeezed and by +0.28% when stretched, so d ln m/d ln V is 0.13."]}, "run_times": {"this_property": ["r²SCAN+U relaxation in a fixed cell, 9 runs (20 atoms, 168 k-points, spin-polarised): from 51 s (2 steps) to 2.1 min (6 steps) on 16 vCPUs (AMD EPYC), summing to 15 min.", "r²SCAN+U single point with band energies, 3 runs (20 atoms, 168 k-points, spin-polarised): from 43 s (bands at 67 k-points) to 54 s (bands at 98 k-points) on 16 vCPUs (AMD EPYC), summing to 2.4 min.", "Together these used 4.7 vCPU-hours."]}}